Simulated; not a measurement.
{"formula": "Rb2Sn(OH)6", "space_group": "R-3", "property": "band gap", "method": {"name": "HSE06, without phonons or spin–orbit coupling, but for the values that name the coupling", "program": "dft", "known_error": "In our tests on crystals other than halides to which it gave 4 to 6 eV, HSE06 missed 14 measured band gaps by 0.4 eV on average, nearly always too narrow, and 28 edges of absorption by as much, either way."}, "notes": ["The change that spin–orbit coupling makes to the gap is from HSE06 made self-consistent with it."], "structure": {"cell": {"a": 6.793, "c": 12.818}, "sites": [["Rb", "6c", 0, 0, 0.291], ["Sn", "3a", 0, 0, 0], ["O", "18f", 0.0506, 0.4715, 0.7597], ["H", "18f", 0.0148, 0.5698, 0.8011]], "relaxed_in": "r²SCAN", "starting_structure": "a calculated one, made by putting other elements into a structure from the Materials Project or the Crystallography Open Database and relaxing it with the learned potential PET-OMat"}, "values": {"band_gap_eV": 5.63, "gap_type": "direct", "valence_top_at": "Γ", "conduction_bottom_at": "Γ", "least_direct_gap_eV": 5.63, "band_gap_with_spin_orbit_eV": 5.62, "least_direct_gap_with_spin_orbit_eV": 5.62}, "ground_state": {"method": "r²SCAN", "program": "dft", "energy_above_hull_meV_per_atom": 0, "band_gap_eV": 4.5, "band_gap_with_spin_orbit_eV": 4.5, "magnetic_order": "none"}, "run_times": {"this_property": ["HSE06 single point with band energies (15 atoms, 50 k-points, bands at 3 k-points): 18 s on 16 vCPUs (Intel Xeon).", "HSE06 single point (15 atoms, 3×3×3 k-mesh): 4 s on 16 vCPUs (AMD EPYC).", "HSE06+SOC single point (15 atoms, 3×3×3 k-mesh): 32 s on 16 vCPUs (Intel Xeon).", "Together these used 14 vCPU-minutes."]}}